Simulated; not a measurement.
{"formula": "SrTiSi2O7", "space_group": "Cmcm", "property": "Bader charges", "method": {"name": "r²SCAN, with Bader's analysis of the density", "program": "our DFT code", "known_error": "In our tests on over 100 crystals, our DFT code's and VASP's mean charges of an element differed by 0.01 e in the median, and by about 0.3 e at most, in perchlorates, where our DFT code's match a calculation with all the electrons."}, "notes": ["Sites are numbered by element in the order of the structure's list, and are given only where an element's atoms differ by 0.05 e or more.", "A Bader charge is not an oxidation state: in a salt it's usually smaller, and in an alloy it also counts how the atoms share the space.", "Our own script averages the atoms' charges, and gives any maximum of the density on a bond between two like atoms of a non-metal or metalloid to those atoms.", "The remaining notes are on the crystal's structure and ground state.", "In a wide-gap oxide of Ti, V, Nb, Ta, Mo or W, the gap in r²SCAN is typically 0 to 15% below the measured edge of absorption, by our tests."], "values": {"mean_charges_e": {"Sr": 1.69, "Ti": 2.28, "Si": 3.34, "O": -1.52}, "charges_of_unlike_sites_e": {"O1": -1.71, "O2": -1.03, "O3": -1.7, "O4": -1.56}, "mean_basin_volumes_Å3": {"Sr": 16.4, "Ti": 7.9, "Si": 2.7, "O": 15.3}}, "structure": {"cell": {"a": 5.352, "b": 14.462, "c": 7.083}, "sites": [["Sr", "4c", 0, 0.3011, 0.25], ["Ti", "4c", 0, 0.6085, 0.25], ["Si", "8f", 0, 0.1092, 0.5251], ["O", "4a", 0, 0, 0], ["O", "4c", 0, 0.4934, 0.25], ["O", "4c", 0, 0.8606, 0.25], ["O", "16h", 0.25, 0.154, 0.0622]], "relaxed_in": "r²SCAN", "starting_structure": "a calculated one from the Materials Project"}, "ground_state": {"method": "r²SCAN", "program": "our DFT code", "energy_above_hull_meV_per_atom": 13, "magnetic_order": "none"}, "run_times": {"this_property": ["Our DFT code, r²SCAN single point with Bader charges (22 atoms, 160 k-points): 27 s on 4 vCPUs (Intel Xeon)."]}}